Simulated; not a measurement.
{"formula": "BaGe(BO3)2", "space_group": "R-3", "property": "dielectric response", "method": {"name": "r²SCAN perturbation theory, at 0 K", "program": "dft", "known_error": "In our tests against measurements, in r²SCAN, electronic permittivities of main-group and closed-shell compounds were typically 4% too high (65 crystals), and static ones under 20 were 4% off (85, mostly measured at room temperature)."}, "notes": ["The indices and the reflectance, at normal incidence, hold well below the gap and above the vibrations, and the polarisability is by Clausius and Mossotti's relation. A single permittivity is a mean over directions, and the single index and the reflectance follow from the mean electronic permittivity. The principal indices are listed lowest first, and the birefringence is their spread.", "Tensors have x along a and y in the plane of a and b, and a Born tensor is that of the atom at its site's listed position, with a row for each direction of the field.", "The listed frequencies are harmonic, at Γ and transverse, with each degenerate set given once. Stability away from Γ wasn't calculated.", "The remaining notes are on the crystal's structure and ground state.", "The gap in r²SCAN is typically 20 to 30% too narrow, by our tests."], "structure": {"cell": {"a": 4.852, "c": 17.273}, "sites": [["Ba", "3a", 0, 0, 0], ["Ge", "3b", 0, 0, 0.5], ["B", "6c", 0, 0, 0.2253], ["O", "18f", 0.0193, 0.4318, 0.8974]], "relaxed_in": "r²SCAN", "starting_structure": "a calculated one from the Open Quantum Materials Database"}, "values": {"static_permittivity": 9.73, "electronic_permittivity": 3.1, "ionic_permittivity": 6.64, "refractive_index": 1.76, "principal_refractive_indices": [1.698, 1.79, 1.79], "birefringence": 0.091, "reflectance_below_the_gap": 0.076, "electronic_polarisability_Å3_per_formula_unit": 11.5, "static_permittivity_tensor": [[10.0, 0, 0], [0, 10.0, 0], [0, 0, 9.2]], "electronic_permittivity_tensor": [[3.2, 0, 0], [0, 3.2, 0], [0, 0, 2.88]], "born_charges_e": [{"site": "Ba", "mean": 2.77, "tensor": [[2.53, 0.04, 0], [-0.04, 2.53, 0], [0, 0, 3.25]]}, {"site": "Ge", "mean": 4.2, "tensor": [[4.48, -0.24, 0], [0.24, 4.48, 0], [0, 0, 3.63]]}, {"site": "B", "mean": 2.18, "tensor": [[2.95, 0.2, 0], [-0.2, 2.95, 0], [0, 0, 0.63]]}, {"site": "O", "mean": -1.89, "tensor": [[-2.22, -0.63, -0.3], [-0.57, -2.09, 0.09], [-0.3, 0.06, -1.36]]}], "infrared_active_frequencies_cm-1": [105, 123, 281, 296, 383, 389, 652, 749, 997, 1239], "permittivity_that_each_adds": [1.86, 1.64, 0.94, 0.0, 0.34, 1.19, 0.03, 0.12, 0.0, 0.51], "other_optical_frequencies_cm-1": [169, 236, 393, 436, 638, 763, 1007, 1223], "highest_polar_longitudinal_frequency_cm-1": 1390}, "ground_state": {"method": "r²SCAN", "program": "dft", "energy_above_hull_meV_per_atom": 30, "magnetic_order": "none"}, "notes_on_the_results": {"notes": ["Of the 6.64 that the ions add to the mean permittivity, 1.86 comes from the vibration at 105 cm⁻¹ (kinetic energy 57% Ba, 23% O and 16% Ge), 1.64 from that at 123 cm⁻¹ (50% Ba and 40% O) and 1.19 from that at 389 cm⁻¹ (64% O and 31% Ge). The polar vibrations' mean frequency, weighted by what each adds and taken over inverse squares, is 149 cm⁻¹.", "The lowest optical vibration's kinetic energy is 57% Ba, 23% O and 16% Ge, and the highest one's 73% B and 27% O.", "The structure's symmetry forbids piezoelectricity."]}, "run_times": {"this_property": ["r²SCAN DFPT Γ-point phonons, permittivity and Born charges with their ground state (10 atoms, 81 k-points, further k-points of its own for the field's response): 13 s on 16 vCPUs (AMD EPYC)."]}}